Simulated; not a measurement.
{"formula": "SrPdCl6", "space_group": "R-3m", "property": "lattice thermal conductivity", "of": {"temperature_K": 300}, "method": {"name": "harmonic phonons by finite displacements in r²SCAN+rVV10", "program": "Our DFT code for the forces and phonopy 4.13 for the interpolation, with our own scripts for the force constants and sums", "known_error": "In our tests of r²SCAN, 11 of 136 crystals with a measured structure had an imaginary mode, and in 7 crystals whose lowest mode was at 20i to 73i cm⁻¹, VASP's lay within 9 cm⁻¹ of it."}, "caution": "Some of these results are doubtful; see the notes after them.", "values": {"conductivity_W_per_m_K": null}, "structure": {"cell": {"a": 9.48, "c": 7.606}, "sites": [["Sr", "3a", 0, 0, 0], ["Pd", "3b", 0, 0, 0.5], ["Cl", "18h", 0.1136, 0.8864, 0.6817]], "relaxed_in": "r²SCAN+rVV10", "starting_structure": "a calculated one, made by putting other elements into a structure from the Materials Project or the Crystallography Open Database and relaxing it with the learned potential PET-OMat"}, "ground_state": {"method": "r²SCAN+rVV10", "program": "our DFT code", "energy_above_hull_meV_per_atom": 64, "magnetic_order": "none"}, "notes_on_the_results": {"notes": ["No conductivity was calculated, since the Boltzmann equation needs every phonon to be real.", "There are imaginary modes at 3 of the 4 wavevectors that were calculated. The lowest calculated mode is 58i cm⁻¹ at Γ. It has 100% of its kinetic energy on Cl, and moves the atoms mostly perpendicular to c. Cl moves furthest. So the crystal would distort at 0 K, unless zero-point motion prevents it. Heat can make such a structure stable, which harmonic phonons can't show.", "The remaining notes are on the crystal's structure and ground state.", "The crystal's relaxation moved far from the starting structure.", "The crystal lies 64 meV per atom above another structure of this formula, one from Alexandria in space group C2/c.", "In our tests on compounds of Rh, Ir, Pd, Pt or Au with oxygen or a halogen, so narrow a gap in r²SCAN+rVV10 was typically 45 to 65% narrower than HSE06's, which may itself be too wide."]}, "run_times": {"this_property": ["Our DFT code, r²SCAN+rVV10 single point (8 atoms, 432 k-points): 11 s on 4 vCPUs (AMD EPYC).", "Our DFT code, r²SCAN+rVV10 single point, 27 runs: from 11 s to 40 s (both of those: 8 atoms, 432 k-points) on 16 vCPUs, summing to 10 min.", "Our DFT code, r²SCAN DFPT permittivity and Born charges with their ground state (8 atoms, 5×5×5 k-mesh, 7×7×7 k-mesh for the density and further k-points of its own for the field's response): 40 s on 16 vCPUs (Intel Xeon).", "phonopy, phonon spectrum and thermal properties from given force constants (8 atoms): 2 s on 4 vCPUs (Intel Xeon).", "phonopy, phonon density of states from given force constants (8 atoms): 1 s on 4 vCPUs (Intel Xeon).", "Together these used 2.9 vCPU-hours."]}}